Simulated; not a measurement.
{"formula": "HoCoGe", "space_group": "Pnma", "property": "magnetic ground state among collinear orders", "method": {"name": "r²SCAN", "program": "our DFT code", "known_error": "On metals of V to Ni other than oxides and halides in our tests, it told rightly whether a magnet has a net moment or is an antiferromagnet in 82 of 96, made strong magnets' net moments 14% too large on average, and gave moments to 13 of 22 that have no magnetic order. Its competing phases and elements may have used one too. Put on one zero, their energies agreed within 0.13 meV per atom in nine of ten, but about one magnetic run in fifty ended in another state."}, "notes": ["The moments are spins alone, and a site's is that within a sphere whose radius is about 0.4 of its atom's shortest bond.", "A real form can lie above another if it is made at high pressure or temperature. DFT can also misrank two forms, as r²SCAN puts rutile above anatase, and hcp Co above bcc.", "Ho is calculated as trivalent, with its 4f electrons held in the core, so their moment and levels are left out. Its PAW file is pslibrary's, regenerated with an added f projector that was set by agreement with VASP.", "r²SCAN puts the magnetic metals Cr, Fe and Co too low in energy beside many of their compounds, so one that has been made can seem unstable, most of all where that element is among its competing phases.", "r²SCAN can give a metal moments that are too large, or that the real one lacks, and can choose the wrong order."], "caution": "Some of these results are doubtful; see the notes after them.", "structure": {"cell": {"a": 6.918, "b": 4.258, "c": 7.064}, "sites": [["Ho", "4c", 0.0178, 0.25, 0.2016], ["Co", "4c", 0.3416, 0.25, 0.9315], ["Ge", "4c", 0.2028, 0.25, 0.6021]], "relaxed_in": "r²SCAN", "starting_structure": "a calculated one from the Materials Project"}, "values": {"magnetic_order_without_4f_moments": "antiferromagnetic", "kind_of_order_is_decided_in_this_method": true, "net_moment_without_4f_moments_μB_per_formula_unit": 0.0, "site_moments_without_4f_moments_μB": {"Co": [1.28, -1.28]}, "list_of_orders": [{"order": "the ground state's order (spins opposed in none of the Co–Co pairs at 3.20 Å, all at 4.33 Å and all at 5.68 Å)", "energy_meV_per_magnetic_atom": -62}, {"order": "spins opposed in half of the Co–Co pairs at 3.20 Å, 2/3 at 4.33 Å and none at 5.68 Å", "energy_meV_per_magnetic_atom": -62}, {"order": "spins opposed in half of the Co–Co pairs at 3.20 Å, 2/3 at 4.33 Å and all at 5.68 Å", "energy_meV_per_magnetic_atom": -61}, {"order": "spins opposed in half of the Co–Co pairs at 3.20 Å, 1/3 at 4.33 Å and none at 5.68 Å", "energy_meV_per_magnetic_atom": -59}, {"order": "spins opposed in all of the Co–Co pairs at 3.20 Å, 2/3 at 4.33 Å and none at 5.68 Å", "energy_meV_per_magnetic_atom": -4.6}, {"order": "parallel spins", "energy_meV_per_magnetic_atom": 0}]}, "ground_state": {"method": "r²SCAN", "program": "our DFT code", "energy_above_hull_meV_per_atom": 10}, "notes_on_the_results": {"notes": ["By their coarse meshes of k-points, the list's energies can be several meV off.", "The crystal lies 10 meV per atom above another structure of this formula, one built by analogy with a form of CeCoGe, in space group P4/nmm.", "Spins are parallel out to 4.26 Å, and opposed in all of the Co–Co pairs at 4.31 Å and in none at 5.27 Å. The spins form (100) layers 1.3 to 2.2 Å apart, two up and two down.", "This is the lowest state found from 14 collinear starts. The list's distances and energies, per Co, are from rougher runs with fewer k-points, on the structure relaxed from parallel spins. With the two compared states relaxed and with the full k-points, this state lies 65 meV per Co below parallel spins. The list leaves out further states, from −59 up.", "By our own fit to the orders' energies, the couplings compete. So a non-collinear order, which this search leaves out, may be lower."]}}